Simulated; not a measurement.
{"formula": "ScGeSe3", "space_group": "Cmc2_1", "property": "one free layer's structure and bands, and the energy to peel it off the crystal", "method": {"name": "r²SCAN+rVV10", "program": "dft", "known_error": "In our tests its exfoliation energies lay within the wide scatter of measurements for three crystals and 35% under the one measurement for a fourth, and of gapless layers only graphene has been compared, whose work function it put 0.3 eV too low."}, "notes": ["The layer's values leave out spin–orbit coupling.", "The shortest contact between the crystal's layers is Se–Se.", "The layer was relaxed with about 14 Å of vacuum between its images, keeping its symmetry, and wasn't tested for distortions or unstable vibrations. Its cell is converged to about 0.3% by its stress, with any steps made between relaxations in fixed cells.", "The space group and the ground state are the bulk crystal's, as are the sizes of the errors in the later notes, though their warnings about the method hold for the layer too."], "caution": "Some of these results are doubtful; see the notes after them.", "values": {"exfoliation_energy_meV_per_Å2": 17.3, "exfoliation_energy_meV_per_atom": 44, "exfoliation_energy_from_a_better_stacking_meV_per_Å2": 18.3, "layer_band_gap_eV": 0.0, "layer_states_at_fermi_level_per_eV_per_atom": 0.22, "layer_work_function_eV": 5.76, "layer_magnetic_order": "none", "layer_thickness_between_outermost_nuclei_Å": 6.39, "layer_strain_when_freed_percent": {"least": -0.3, "greatest": 0.1}, "layer_spacing_in_the_crystal_Å": 9.46, "shortest_contact_between_layers_Å": 3.72}, "structure": {"free_layer": {"layer_group_in_its_standard_setting": "pm2_1n", "cell": {"a": 3.759, "b": 6.714, "gamma": 90.0}, "columns": ["element", "x", "y", "height_Å"], "atoms": [["Sc", 0.5, 0.5899, -1.564], ["Sc", 0.0, 0.0899, 1.564], ["Ge", 0.0, 0.0906, -2.0], ["Ge", 0.5, 0.5906, 2.0], ["Se", 0.5, 0.2622, -3.196], ["Se", 0.0, 0.7582, -3.062], ["Se", 0.0, 0.4116, -0.034], ["Se", 0.5, 0.9116, 0.034], ["Se", 0.5, 0.2582, 3.062], ["Se", 0.0, 0.7622, 3.196]], "relaxed_in": "r²SCAN+rVV10"}, "bulk_crystal": {"cell": {"a": 3.769, "b": 18.929, "c": 6.71}, "sites": [["Sc", "4a", 0, 0.1675, 0], ["Ge", "4a", 0, 0.3552, -0.0037], ["Se", "4a", 0, 0.0808, 0.328], ["Se", "4a", 0, 0.252, 0.6777], ["Se", "4a", 0, 0.4113, 0.3296]], "relaxed_in": "r²SCAN+rVV10", "starting_structure": "a calculated one from the Alexandria database"}}, "ground_state": {"method": "r²SCAN+rVV10", "program": "dft", "energy_above_hull_meV_per_atom": 99, "magnetic_order": "none"}, "notes_on_the_results": {"notes": ["By an estimate from runs of rigid layers, the crystal would gain 1.0 meV/Å² by sliding its layers to another stacking."]}, "run_times": {"this_property": ["r²SCAN+rVV10 single point, 25 runs (10 atoms): from 12 s (135 k-points, cell with vacuum) to 91 s (945 k-points) on 16 vCPUs, summing to 20 min.", "r²SCAN+rVV10 relaxation in a fixed cell, 4 runs (10 atoms, 135 k-points, cell with vacuum): from 22 s to 43 s (both of those: 5 steps) on 16 vCPUs, summing to 2.0 min.", "r²SCAN+rVV10 single point with band energies (10 atoms, 135 k-points, bands at 126 k-points, cell with vacuum): 27 s on 16 vCPUs (AMD EPYC).", "Together these used 5.9 vCPU-hours."]}}